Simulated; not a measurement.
{"series": "Capture at the levels of Pt_i in wurtzite GaN", "what_changes": "the charge", "about": "These values are gathered from the members' own records, and the series may have further members that aren't given here. A pair of members is compared in the methods that have both. The methods disagree on it if two put it in opposite orders, each by more than any stated margin, and it's otherwise too close to tell if one is within that margin. Signs are counted likewise. A percentage is null where the mean size is within the margin. Agreement between methods doesn't show that they're right.", "quantities": [{"quantity": "the level above the valence band, in eV", "methods_and_checks": ["DFT, in supercells of 120 to 224 sites, with the screened hybrid HSE06, r²SCAN with 1/ε∞ of exact exchange (DD-r²SCAN), the middle-range hybrid HISS and plain r²SCAN. Each has its own band edges and its own curves, along the line between the two charges' minima. A small v is a vacancy. HSE06's levels passed their lab check, missing 55 measured ones, mostly in Si, Ge and GaN, by 0.13 eV on average (10% of the gap), while HISS's and r²SCAN's failed it. HSE06's differences within a host missed by 0.14 eV, nearly their own mean size, its only three in oxides were about 0.4 eV too shallow, and no gate oxide or silicon nitride was checked."], "members": [{"member": "(+4/+3)", "note": "+3 is never the stable charge. Its own record has further notes. It's outside the gap in r²SCAN.", "HSE06": 0.21, "DD-r²SCAN": 0.35, "HISS": 0.49, "r²SCAN": -0.29}, {"member": "(+2/+1)", "note": "Its own record has further notes.", "HSE06": 0.74, "DD-r²SCAN": 0.86, "HISS": 1.01, "r²SCAN": 0.19}, {"member": "(+1/0)", "HSE06": 1.16, "DD-r²SCAN": 1.39, "HISS": 1.52, "r²SCAN": 0.71}], "agreement": {"margin": 0.03, "all methods": {"on_each_pair's_order": {"disagree": 0}}, "DD-r²SCAN against HSE06": {"on_each_member's_sign": {"disagree": 0}, "on_each_pair's_order": {"disagree": 0}, "mean_difference": 0.163, "mean_absolute_difference_as_percent_of_the_mean_size": 23.2, "mean_absolute_difference_in_changes_between_members_as_percent_of_their_mean_size": 11.6}, "HISS against HSE06": {"on_each_member's_sign": {"disagree": 0}, "on_each_pair's_order": {"disagree": 0}, "mean_difference": 0.303, "mean_absolute_difference_as_percent_of_the_mean_size": 43.1, "mean_absolute_difference_in_changes_between_members_as_percent_of_their_mean_size": 9.5}, "r²SCAN against HSE06": {"on_each_pair's_order": {"disagree": 0}, "mean_difference": -0.5, "mean_absolute_difference_as_percent_of_the_mean_size": 71.1, "mean_absolute_difference_in_changes_between_members_as_percent_of_their_mean_size": 10.5}}}, {"quantity": "the mean of the two charges' relaxation energies, in eV", "methods_and_checks": ["DFT, in supercells of 120 to 224 sites, with the screened hybrid HSE06, r²SCAN with 1/ε∞ of exact exchange (DD-r²SCAN), the middle-range hybrid HISS and plain r²SCAN. Each has its own band edges and its own curves, along the line between the two charges' minima. A small v is a vacancy. These missed their lab check: 20 in HSE06, mostly in GaN, were too large by 0.17 eV on average (53% of their mean), as an offset and not a factor, though changes within a host were good to 28%."], "members": [{"member": "(+4/+3)", "note": "+3 is never the stable charge. Its own record has further notes.", "HSE06": 0.95, "DD-r²SCAN": 0.96, "HISS": 1.05, "r²SCAN": 0.82}, {"member": "(+2/+1)", "note": "Its own record has further notes.", "HSE06": 0.9, "DD-r²SCAN": 0.88, "HISS": 0.97, "r²SCAN": 0.76}, {"member": "(+1/0)", "HSE06": 0.63, "DD-r²SCAN": 0.7, "HISS": 0.79}]}, {"quantity": "the classical barrier to capturing an electron, in eV, where the level is in the gap and the curves give one under 2.5", "methods_and_checks": ["DFT, in supercells of 120 to 224 sites, with the screened hybrid HSE06, r²SCAN with 1/ε∞ of exact exchange (DD-r²SCAN), the middle-range hybrid HISS and plain r²SCAN. Each has its own band edges and its own curves, along the line between the two charges' minima. A small v is a vacancy. These missed their lab check: half of 16 in HSE06 were 0.12 to 2.3 eV where the measured activation energy is under 0.09, so a high one doesn't show that the real capture is slow."], "members": [{"member": "(+4/+3)", "note": "+3 is never the stable charge. Its own record has further notes. HSE06's, DD-r²SCAN's and HISS's rest on an extended curve."}, {"member": "(+2/+1)", "note": "Its own record has further notes. HSE06's is not found, as the level stops moving."}, {"member": "(+1/0)"}]}, {"quantity": "the classical barrier to capturing a hole, in eV, where the level is in the gap and the curves give one under 2.5", "methods_and_checks": ["DFT, in supercells of 120 to 224 sites, with the screened hybrid HSE06, r²SCAN with 1/ε∞ of exact exchange (DD-r²SCAN), the middle-range hybrid HISS and plain r²SCAN. Each has its own band edges and its own curves, along the line between the two charges' minima. A small v is a vacancy. These missed their lab check: half of 16 in HSE06 were 0.12 to 2.3 eV where the measured activation energy is under 0.09, so a high one doesn't show that the real capture is slow."], "members": [{"member": "(+4/+3)", "note": "+3 is never the stable charge. Its own record has further notes.", "HISS": 0.08}, {"member": "(+2/+1)", "note": "Its own record has further notes.", "HSE06": 0.06, "DD-r²SCAN": 0.02, "HISS": 0.01}, {"member": "(+1/0)", "note": "DD-r²SCAN's, HISS's and r²SCAN's rest on an extended curve.", "r²SCAN": 0.02}]}]}